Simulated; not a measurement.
{"formula": "MgGa2S4", "space_group": "I-4", "property": "second-order optical susceptibility", "method": {"name": "r²SCAN perturbation theory to third order, for the electrons at low frequency with the ions held", "program": "The DFT code, with our own scripts for the figures over directions", "known_error": "In our tests on 17 crystals with gaps over 1.5 eV in r²SCAN, a main entry was typically 15% from the one measured with infrared light and at worst 3 times it, in NaNO₂, and small entries were far rougher."}, "notes": ["The response has local fields but no excitons, and keeps r²SCAN's own gap, which is about 3.4 eV on its k-mesh, though a mesh can miss the band edges.", "d is half of χ⁽²⁾, in Voigt's notation with x, y and z along a, b and c. Symmetry, and Kleinman's at low frequency, gives the entries that aren't listed, and all change sign in the inverted crystal.", "A powder's d is Kurtz and Perry's root mean square over orientations, which ignores phase matching. The largest d is a size, without its sign.", "Miller's ratio is the powder's d over the cube of the mean linear susceptibility.", "The remaining notes are on the crystal's structure and ground state.", "The gap in r²SCAN is typically 20 to 30% too narrow, by our tests."], "values": {"powder_d_pm_per_V": 9.67, "largest_d_with_pump_and_harmonic_polarised_alike_pm_per_V": 13.2, "light_polarised_for_that_d": "at θ = 55° from z and φ = 41° from x", "d_pm_per_V": {"d14": -11.3, "d31": -1.59}, "refractive_indices_for_light_polarised": {"across c": 2.179, "along c": 2.233}, "miller_ratio_pm_per_V": 0.173}, "structure": {"cell": {"a": 5.519, "c": 10.216}, "sites": [["Mg", "2a", 0, 0, 0], ["Ga", "2b", 0, 0, 0.5], ["Ga", "2c", 0, 0.5, 0.25], ["S", "8g", 0.2345, 0.239, 0.3682]], "relaxed_in": "r²SCAN", "starting_structure": "a calculated one from the Alexandria database"}, "ground_state": {"method": "r²SCAN", "program": "dft", "energy_above_hull_meV_per_atom": 6, "magnetic_order": "none"}, "notes_on_the_results": {"notes": ["The remaining notes are on the crystal's structure and ground state.", "The crystal lies 6 meV per atom above another structure of this formula, one from the Materials Project in space group C2/c."]}, "run_times": {"this_property": ["r²SCAN DFPT Raman tensors and χ⁽²⁾ with their ground state (7 atoms, 3×3×3 k-mesh, 5×5×5 k-mesh for the density and further k-points of its own for the field's response): 96 s on 16 vCPUs (Intel Xeon)."]}}